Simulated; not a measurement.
{"title": "Selective deposition: HfCl₄ [hafnium tetrachloride] on a layer of the inhibitor SiMe₂(C₂H₄CF₃)(NMe₂) [(dimethylamino)dimethyl(3,3,3-trifluoropropyl)silane] on bare W(110)", "layer": {"each_molecule_binds_by": "SiMe₂(C₂H₄CF₃)(NMe₂) → SiC₆H₁₃NF₃* + CH₃*", "molecules_in_the_full_cell": 2, "molecules_per_nm2": 1.3, "note": "The layer is taken as given here, whether or not it would form and last at a process's temperature."}, "notation": "A star marks what is bound to the surface, and an inhibitor's group is written as its formula in square brackets.", "series": [{"series": "Selective deposition: HfCl₄ [hafnium tetrachloride] on a layer of SiMe₂(C₂H₄CF₃)(NMe₂) [(dimethylamino)dimethyl(3,3,3-trifluoropropyl)silane] on each surface", "what_changes": "the surface"}, {"series": "Selective deposition: each precursor on a layer of SiMe₂(C₂H₄CF₃)(NMe₂) [(dimethylamino)dimethyl(3,3,3-trifluoropropyl)silane] on bare W(110)", "what_changes": "the precursor"}, {"series": "Selective deposition: HfCl₄ [hafnium tetrachloride] on a layer of each inhibitor on bare W(110)", "what_changes": "the inhibitor"}], "method": {"slab": "The slab was cut from the bulk crystal, with 4 atomic layers. The lowest 2 are held at the bulk's places. Its pattern was then repeated in a wider cell. Learned potentials proposed the layer's packing. For this record DFT relaxed all but the 42 held atoms of the slab's 140 (W₈₄Si₂C₁₄H₃₂N₂F₆), in a periodic cell of 12.94 by 12.94 Å at 118° (1.48 nm²) that is 27.5 Å high. Those atoms and that height are the full layer's.", "dft": "Plane-wave PAW DFT, with a cutoff of 570 eV (around which the plane waves fade out), a 2×2 mesh of k-points shifted from Γ by 0.5 and 0.5 of a step, Gaussian smearing of 0.2 eV and a dipole correction. Each gas is one molecule in a box, at the same cutoff. Structures were converged on r²SCAN+rVV10's own forces, to 0.05 eV/Å, or at worst 0.1, unless a doubt says otherwise, by our optimiser, in which a learned potential only chooses the next point. Each energy is then a single point with a search for lower electronic states, magnetic ones included. The values in optB88-vdW and rev-vdW-DF2 are such single points on r²SCAN+rVV10's structures, and not those methods' own minima or saddles.", "search": "The structures were proposed by the potential PET-MAD (PET-MAD-S 1.6, learned from r²SCAN without spin), with D3(BJ) added. For binding, the whole precursor was dropped on the layer from up to 32 starts, and the lowest were briefly annealed with the layer. A reaction's own start counts as bound too, unless the potential's way in to it has a hump that would hinder it. A lower start behind such a hump is noted, or listed as a reaction if it binds by over 1.8 eV. Each search's energies count from the lowest, in DFT, of a few forms of the layer alone, among them any lower one that it had itself made. These reactions were searched, unless a note says otherwise: the sort that is fastest on the clean face and up to two others, at the roomiest places that the layer leaves, and the likeliest of a few sorts of attack on the inhibitor. For each, the precursor was lowered into the layer from up to 32 starts, held with its bonds half made, and annealed. The lowest structures were climbed to saddles, or scanned along those bonds. Where the top was low, the precursor was also drawn back out by stages, to look for a higher point on its way in. DFT then converged the best path's top and its products, but didn't follow the path between them. A saddle has a negative curvature in DFT along the reacting bonds, and may have soft unstable motions besides. Where none was reached, the top is a structure that springs held, without the springs' energy, which can lie above or below the true saddle. Where the way in has a top too, the values are for the one whose free energy at 500 K is estimated to be higher, and each rate takes whichever is higher by its own method and temperature. A second learned potential also annealed some of the best structures, and its structure is used where DFT found that clearly lower. A lower pose or path, or another reaction altogether, may exist.", "states": "All of these are r²SCAN+rVV10's, unless a key names another method. An atom's number is its place in the cell, and a bonded neighbour is any atom within about 1.3 times the sum of the covalent radii, which at a saddle can be a mere contact. Energies count from the surface before the step, with any arriving gas far away. The dipole is the whole cell's, and is positive where its positive end is on top. The room above a site is the mean distance to the inhibitors' nearest heavy atom from points 1.5, 3 and 4.5 Å above it, each counted up to 6 Å. Positions are those of the precursor and the atoms that hold it, with the vacuum along +z.", "rates": "Rates are by transition-state theory, from each named method's energies on r²SCAN+rVV10's structures, with a value for each temperature. The spread is the range of the methods' logarithms. rev-vdW-DF2 and optB88-vdW are close kin, so their agreement shows little. Gases are ideal, with their translation, rigid rotation, symmetry number and spin. Vibrations from the clean face are r²SCAN+rVV10's harmonic ones for the same sort of state without the inhibitor, so they leave out any entropy that crowding takes. Estimated vibrations come from a rule of ours, which turns a gas's rigid motions into soft vibrations and is fitted to calculated ones, so their prefactors are only typical ones. On 919 calculated states, most of them outside that fit, it misses the free energy's thermal part by 12% on average (about 13-fold in a rate at 280 °C), and by far more with bulky ligands, so it's shifted to match a like calculated state where there is one. Every site is taken to cover 0.2 nm², to match the calculated one, to ignore its neighbours and to trap each molecule that strikes it while it's empty. Desorption follows from that by detailed balance. “At once” marks a constant over kT/h, about 10¹³ s⁻¹, where this theory fails and no spread is given. A reaction's rate is how fast an unreacted site is converted for good, if that were its only reaction. A product can fall back until its by-product leaves, or until a further step uses it up, which is assumed to take a second. Only the time that a site spends unreacted is counted, so a rate can exceed that step's. A reaction with no barrier, whose product lies below the bound molecule, is taken straight from the gas, with no wait as that molecule, so its rate is an upper limit. The rate includes the wait for a molecule, so it can't exceed the collisions, and methods that all reach that limit may still differ on the barrier. Tunnelling, other conformers and a weakly bound molecule's free gliding are left out, so the spread isn't the whole error. These are single steps on an ideal face, and not rates of growth."}, "known_errors": ["This method's transition states missed our check against measurements: r²SCAN+rVV10 put 18 of 19, mostly of small molecules on silicon and metals, lower against the gas than experiments do, and was off by 0.38 eV on average (76% of their mean size, or 3.7 decades in a rate at 250 °C), and rev-vdW-DF2 by 0.30 eV (59%). A second check judged r²SCAN+rVV10's mean errors by pass marks that we fixed beforehand. Its measurements are mostly of small molecules, and its desorptions mostly of weakly bound ones, near 200 K. The 55 free-energy barriers to desorption from metals were 22% off, mostly too high, which passes, but is no better than guessing one value for all (rev-vdW-DF2 was 30% off, mostly too low, and misses). Without Au and Ag r²SCAN+rVV10's error is 32%, which would miss. The 31 on bare oxides and graphite were 18% off, which passes (rev-vdW-DF2 was 29% off, and misses). The 20 prefactors of desorption were 1.5 decades off, mostly too high, which only just passes, but is no better than guessing one value for all. The 16 free-energy barriers to a first reaction on metals were 26% off, mostly too low, which misses (rev-vdW-DF2 was 26% off, mostly too low, and misses). The 14 free-energy barriers to a layer's decomposition on metals were 51% off, mostly too high, which misses, and is no better than guessing one value for all (rev-vdW-DF2 was 50% off, and misses). The worst was four times too high, in a perfect layer that left its fragments no free site, and 3 more layers gave no value. The 10 chances that a precursor reacts at a collision were 4.2 decades off, too high in 8, which misses, and is no better than guessing one value for all (rev-vdW-DF2 was 4.0 decades off, too high in 8, and misses). About half of those references are our estimates from the dose that saturates a face, whereas the calculation is for its best site. The 12 chances that H₂ or CH₄ reacts at a collision with a metal were 1.6 decades off, too high in 12, which passes (rev-vdW-DF2 was 1.0 decades off, too high in 10, and passes). The 43 full layers' densities were 27% off, which misses. On metals the outcome was right for 42 of 43 molecules that react on heating, and 18 of 27 that leave whole, which misses. Another 5 of its slowest cases hadn't ended. No rate was checked for a precursor of Mo, Ru or Hf, on a native oxide, or for any precursor on a layer.", "The layer is one packing in a small periodic cell, on an ideal slab, and a missing molecule repeats in every cell. A real layer has a range of gaps, and boundaries and dirt, and can spread aside to make room. A co-reactant can also change it, as by hydrolysing a silane's remaining ligands. So these numbers don't say whether a real film grows. No barrier in a layer has been checked against a measurement.", "Forty cases on layers were searched again, from another seed and with twice the effort. In r²SCAN+rVV10, 76 bound states moved by 0.06 eV on average (5% of the binding), and three were lower by 0.2 to 0.9 eV. 126 reactions' tops moved by 0.15 eV (13% of their mean distance from the gas's level): 12 were lower by 0.2 to 1.3 eV, and 14 higher by 0.2 to 1.0. So the fastest rate at 250 °C moved over a hundredfold on 17 of 75 faces. Both searches share their potentials and their rules for sites, and can miss the same path.", "Outside the rates, energies are electronic ones, extrapolated to no smearing, with no zero-point, thermal or entropy terms and no spin–orbit coupling. They hold for this slab and coverage, and the slab's size wasn't varied for this case.", "These are calculated steps on ideal slabs, and no forecast of whether or where a film grows, even where the methods agree. A rule that we built on such steps called 22 of 50 published cases of selective deposition rightly (44%), where always saying “no selectivity” gets 25."], "on_the_full_layer": {"the_layer_alone": {"room_above_the_roomiest_site_Å": 2.6, "work_function_eV": 3.99, "dipole_e_Å": 0.86}, "binding": {"doubts": ["Some of these results are doubtful; see the notes after them."], "value": {"quantity": "adsorption energy of the whole precursor, which is negative where it binds", "eV": {"r²SCAN+rVV10": -1.91, "optB88-vdW": -1.62, "rev-vdW-DF2": -1.57}, "agreement": "The slab's 3 methods with dispersion agree on the sign, and span 0.34 eV, or 18% of r²SCAN+rVV10's value."}, "held_by": "bonding of its Hf to the face's W and bonding of its Cl to the face's W", "shortest_distances_Å": {"its Cl to the face's W": 2.57, "its Hf to the face's W": 2.82}, "height_of_its_Hf_above_the_undisturbed_layer's_highest_heavy_atom_Å": -4.5, "bader_charge_of_the_bound_molecule_e": -0.65, "notes_on_the_results": {"doubts": ["The search moved inhibitors by up to 1.8 Å across the face, and the energies include that. No barrier to those moves was calculated, so the layer may block more than this shows."]}}, "reactions": [{"sort": "scission of its Hf–Cl bond", "equation": "HfCl₄ → HfCl₃* + Cl*", "outcome": "DFT converged a saddle, which in the learned potential leads from the whole precursor to the products.", "doubts": ["Some of these results are doubtful; see the notes after them."], "values": [{"quantity": "energy of the saddle, from the layer and the gas apart", "eV": {"r²SCAN+rVV10": -1.84, "optB88-vdW": -1.46, "rev-vdW-DF2": -1.46}, "agreement": "The slab's 3 methods with dispersion agree on the sign, and span 0.38 eV, or 21% of r²SCAN+rVV10's value."}, {"quantity": "barrier, from the bound precursor to the saddle", "eV": {"r²SCAN+rVV10": 0.07, "optB88-vdW": 0.16, "rev-vdW-DF2": 0.11}, "agreement": "The slab's 3 methods with dispersion span 0.09 eV, about a value near zero."}, {"quantity": "that top less the same reaction's on the clean face, each from its own reactants apart, in its own cell and at its own best site, which needn't be the same one", "eV": {"r²SCAN+rVV10": 1.18, "optB88-vdW": 0.98, "rev-vdW-DF2": 1.16}, "agreement": "The slab's 3 methods with dispersion agree on the sign, and span 0.20 eV, or 17% of r²SCAN+rVV10's value."}, {"quantity": "reaction energy with all the products on the surface, from the layer and the gas apart", "eV": {"r²SCAN+rVV10": -1.95, "optB88-vdW": -1.59, "rev-vdW-DF2": -1.59}, "agreement": "The slab's 3 methods with dispersion agree on the sign, and span 0.36 eV, or 18% of r²SCAN+rVV10's value."}], "states": [{"state": "the reaction's top", "energy_eV": -1.84, "lengths_Å": {"Hf141–Cl145": 2.79, "Cl145–W79": 2.76}, "height_of_its_Hf_above_the_undisturbed_layer's_highest_heavy_atom_Å": -4.7, "bonded_neighbours_Å": {"W79": "C109 2.42, 10 W at 2.69 to 3.18, Cl145 2.76", "Hf141": "Cl144 2.38, Cl142 2.39, Cl143 2.57, Cl145 2.79, W84 2.79, W83 2.92, W67 3.53", "Cl145": "W83 2.49, W78 2.76, W79 2.76, Hf141 2.79"}, "bader_charges_e": {"W79": 0.23, "Hf141": 1.94, "Cl145": -0.7}, "work_function_eV": 4.47, "dipole_e_Å": 0.48}, {"state": "the products on the surface", "energy_eV": -1.95, "lengths_Å": {"Hf141–Cl145": 3.63, "Cl145–W79": 2.57}, "height_of_its_Hf_above_the_undisturbed_layer's_highest_heavy_atom_Å": -4.7, "bonded_neighbours_Å": {"W79": "C109 2.44, Cl145 2.57, 10 W at 2.69 to 3.20", "Hf141": "Cl142 2.39, Cl144 2.39, Cl143 2.50, W84 2.84, W67 3.06, W83 3.09, W68 3.54", "Cl145": "W83 2.45, W78 2.49, W79 2.57"}, "bader_charges_e": {"W79": 0.26, "Hf141": 1.9, "Cl145": -0.66}, "work_function_eV": 4.52, "dipole_e_Å": 0.42}], "positions_Å": {"the reaction's top": "W64 9.28 15.31 12.68; W67 12.14 10.92 12.67; W78 9.81 7.08 12.64; W79 7.12 8.78 12.69; W83 9.70 9.87 12.65; W84 9.40 12.60 12.67; Hf141 9.67 11.37 15.16; Cl142 7.79 11.09 16.61; Cl143 9.26 13.90 14.97; Cl144 11.51 11.80 16.60; Cl145 8.99 8.69 14.73"}, "notes_on_the_results": {"doubts": ["The search moved inhibitors by up to 1.8 Å across the face, and the energies include that. No barrier to those moves was calculated, so the layer may block more than this shows."]}}], "not_searched": ["No further reaction was searched, since in the learned potential the precursor reacts freely with the face itself."], "rates": {"celsius": [150, 250, 350], "gas_pressure_Pa": 10, "log10_collisions_with_a_site_per_second": [4.2, 4.1, 4.1], "the_whole_molecule": {"vibrations": "estimated", "entropy_of_adsorption_J_per_mol_K_at_250_C_and_1_bar": -200, "desorption": {"log10_prefactor_per_second_at_250_C": 18.3, "arrhenius_activation_energy_eV_at_250_C": {"r²SCAN+rVV10": 1.84, "rev-vdW-DF2": 1.51, "optB88-vdW": 1.56}, "log10_rate_constant_per_second": {"r²SCAN+rVV10": [-3.7, 0.5, 3.4], "rev-vdW-DF2": [0.3, 3.8, 6.1], "optB88-vdW": [-0.3, 3.3, 5.7], "spread": [4.0, 3.3, 2.7]}}, "log10_share_of_sites_taken_if_it_did_not_react": {"r²SCAN+rVV10": [0.0, 0.0, -0.1], "rev-vdW-DF2": [0.0, -0.2, -2.0], "optB88-vdW": [0.0, -0.1, -1.6], "spread": [0.0, 0.2, 1.9]}}, "reactions": [{"equation": "HfCl₄ → HfCl₃* + Cl*", "note": "By r²SCAN+rVV10 at 150 °C its product mostly falls back, so its rate rests on the assumed further step, and would be higher if that is quicker.", "vibrations": "from the clean face and estimated", "over_its_transition_state_from_the_bound_molecule": {"log10_prefactor_per_second_at_250_C": 13.1, "arrhenius_activation_energy_eV_at_250_C": {"r²SCAN+rVV10": 0.12, "rev-vdW-DF2": 0.15, "optB88-vdW": 0.2}, "log10_rate_constant_per_second": {"r²SCAN+rVV10": [11.7, 12.0, 12.2], "rev-vdW-DF2": [11.3, 11.7, 11.9], "optB88-vdW": [10.7, 11.2, 11.5], "spread": [1.0, 0.8, 0.7]}}, "log10_reverse_rate_constant_per_second": {"r²SCAN+rVV10": [11.3, 11.5, 11.7], "rev-vdW-DF2": [11.1, 11.4, 11.6], "optB88-vdW": [11.1, 11.4, 11.6], "spread": [0.2, 0.1, 0.1]}, "log10_rate_of_first_reaching_its_product_per_site_per_second": {"r²SCAN+rVV10": [4.2, 4.1, 4.1], "rev-vdW-DF2": [4.2, 4.1, 4.1], "optB88-vdW": [4.2, 4.1, 4.1], "spread": [0.0, 0.0, 0.0]}, "log10_rate_per_site_per_second": {"r²SCAN+rVV10": [0.5, 0.5, 0.4], "rev-vdW-DF2": [0.2, 0.1, -1.7], "optB88-vdW": [-0.4, -0.3, -1.7], "spread": [0.9, 0.8, 2.1]}}]}}, "on_the_layer_with_one_molecule_missing": {"the_layer_alone": {"room_above_the_roomiest_site_Å": 3.9, "work_function_eV": 4.04, "dipole_e_Å": 0.82}, "binding": {"value": {"quantity": "adsorption energy of the whole precursor, which is negative where it binds", "eV": {"r²SCAN+rVV10": -2.97, "optB88-vdW": -2.63, "rev-vdW-DF2": -2.58}, "agreement": "The slab's 3 methods with dispersion agree on the sign, and span 0.39 eV, or 13% of r²SCAN+rVV10's value."}, "held_by": "bonding of its Hf to the face's W and bonding of its Cl to the face's W", "shortest_distances_Å": {"its Cl to the face's W": 2.52, "its Hf to the face's W": 2.75}, "height_of_its_Hf_above_the_undisturbed_layer's_highest_heavy_atom_Å": -2.5, "bader_charge_of_the_bound_molecule_e": -0.77}, "reactions": [{"sort": "scission of its Hf–Cl bond", "equation": "HfCl₄ → HfCl₃* + Cl*", "outcome": "DFT converged a saddle, which in the learned potential leads from the whole precursor to the products. On the way in between the inhibitors, the potential found no hump that lay above both its own top of the reaction and a level 1.1 eV under the gas.", "values": [{"quantity": "energy of the saddle, from the layer and the gas apart", "eV": {"r²SCAN+rVV10": -2.75, "optB88-vdW": -2.4, "rev-vdW-DF2": -2.38}, "agreement": "The slab's 3 methods with dispersion agree on the sign, and span 0.37 eV, or 13% of r²SCAN+rVV10's value."}, {"quantity": "barrier, from the bound precursor to the saddle", "eV": {"r²SCAN+rVV10": 0.22, "optB88-vdW": 0.23, "rev-vdW-DF2": 0.2}, "agreement": "The slab's 3 methods with dispersion span 0.03 eV, or 14% of r²SCAN+rVV10's value."}, {"quantity": "that top less the same reaction's on the clean face, each from its own reactants apart, in its own cell and at its own best site, which needn't be the same one", "eV": {"r²SCAN+rVV10": 0.27, "optB88-vdW": 0.05, "rev-vdW-DF2": 0.23}, "agreement": "The slab's 3 methods with dispersion agree on the sign, and span 0.22 eV, or 81% of r²SCAN+rVV10's value."}, {"quantity": "reaction energy with all the products on the surface, from the layer and the gas apart", "eV": {"r²SCAN+rVV10": -3.13, "optB88-vdW": -2.67, "rev-vdW-DF2": -2.69}, "agreement": "The slab's 3 methods with dispersion agree on the sign, and span 0.46 eV, or 15% of r²SCAN+rVV10's value."}], "states": [{"state": "the reaction's top", "energy_eV": -2.75, "lengths_Å": {"Hf113–Cl117": 3.23, "Cl117–W72": 2.67}, "height_of_its_Hf_above_the_undisturbed_layer's_highest_heavy_atom_Å": -2.6, "bonded_neighbours_Å": {"W72": "10 W at 2.66 to 3.22, Cl117 2.67", "Hf113": "Cl116 2.36, Cl115 2.44, Cl114 2.48, W77 2.76, W73 2.91, W74 3.32", "Cl117": "W76 2.46, W72 2.67"}, "bader_charges_e": {"W72": 0.12, "Hf113": 1.84, "Cl117": -0.66}, "work_function_eV": 4.26, "dipole_e_Å": 0.65}, {"state": "the products on the surface", "energy_eV": -3.13, "lengths_Å": {"Hf113–Cl117": 4.38, "Cl117–W72": 2.62}, "height_of_its_Hf_above_the_undisturbed_layer's_highest_heavy_atom_Å": -2.5, "bonded_neighbours_Å": {"W72": "Cl117 2.62, 10 W at 2.67 to 3.18", "Hf113": "Cl116 2.36, Cl114 2.41, Cl115 2.42, W77 2.73, W73 3.06, W74 3.16, W78 3.57", "Cl117": "W76 2.46, W75 2.59, W72 2.62"}, "bader_charges_e": {"W72": 0.1, "Hf113": 1.83, "Cl117": -0.64}, "work_function_eV": 4.1, "dipole_e_Å": 0.77}]}, {"sort": "the reaction of a pose as DFT relaxed it", "equation": "HfCl₄ → its products* (Hf–Cl parted)", "outcome": "A pose that the learned potential had reached from the gas, with springs keeping the precursor whole, reacted as DFT relaxed it. No barrier before that pose was searched for.", "values": [{"quantity": "reaction energy with all the products on the surface, from the layer and the gas apart", "eV": {"r²SCAN+rVV10": -3.04, "optB88-vdW": -2.67, "rev-vdW-DF2": -2.69}, "agreement": "The slab's 3 methods with dispersion agree on the sign, and span 0.37 eV, or 12% of r²SCAN+rVV10's value."}], "states": [{"state": "the products on the surface", "energy_eV": -3.04, "height_of_its_Hf_above_the_undisturbed_layer's_highest_heavy_atom_Å": -2.6, "bonded_neighbours_Å": {"Hf113": "Cl116 2.36, Cl115 2.41, Cl114 2.43, Cl117 3.09, W73 2.76, W76 2.99, W72 3.17, W77 3.30"}, "bader_charges_e": {"Hf113": 1.86}, "work_function_eV": 4.26, "dipole_e_Å": 0.64}], "positions_Å": {"the products on the surface": "W69 4.83 4.90 12.64; W73 7.49 3.28 12.64; W74 7.37 6.07 12.65; W76 10.26 1.60 12.71; W77 10.03 4.35 12.75; Hf113 8.59 2.46 15.04; Cl114 9.90 4.48 15.36; Cl115 10.51 1.03 15.29; Cl116 7.01 1.68 16.62; Cl117 6.55 4.74 14.61"}}], "not_searched": ["No further reaction was searched, since in the learned potential the precursor reacts freely with the face itself."], "rates": {"celsius": [150, 250, 350], "gas_pressure_Pa": 10, "log10_collisions_with_a_site_per_second": [4.2, 4.1, 4.1], "the_whole_molecule": {"vibrations": "estimated", "entropy_of_adsorption_J_per_mol_K_at_250_C_and_1_bar": -200, "desorption": {"log10_prefactor_per_second_at_250_C": 18.3, "arrhenius_activation_energy_eV_at_250_C": {"r²SCAN+rVV10": 2.91, "rev-vdW-DF2": 2.52, "optB88-vdW": 2.57}, "log10_rate_constant_per_second": {"r²SCAN+rVV10": [-16.4, -9.7, -5.2], "rev-vdW-DF2": [-11.7, -6.0, -2.1], "optB88-vdW": [-12.3, -6.4, -2.5], "spread": [4.7, 3.7, 3.1]}}, "log10_share_of_sites_taken_if_it_did_not_react": {"r²SCAN+rVV10": [0.0, 0.0, 0.0], "rev-vdW-DF2": [0.0, 0.0, 0.0], "optB88-vdW": [0.0, 0.0, 0.0], "spread": [0.0, 0.0, 0.0]}}, "reactions": [{"equation": "HfCl₄ → HfCl₃* + Cl*", "note": "By r²SCAN+rVV10 at 150 °C its product mostly falls back, so its rate rests on the assumed further step, and would be higher if that is quicker, as when its parts move apart on the metal or one of them desorbs.", "vibrations": "from the clean face and estimated", "over_its_transition_state_from_the_bound_molecule": {"log10_prefactor_per_second_at_250_C": 13.1, "log10_rate_constant_per_second": {"r²SCAN+rVV10": [9.9, 10.5, 10.9], "rev-vdW-DF2": [10.3, 10.8, 11.2], "optB88-vdW": [9.8, 10.4, 10.9], "spread": [0.5, 0.4, 0.3]}}, "log10_rate_per_site_per_second_if_it_were_the_only_reaction": {"r²SCAN+rVV10": [1.9, 1.6, 1.5], "rev-vdW-DF2": [1.2, 1.1, 1.0], "optB88-vdW": [0.5, 0.5, 0.5], "spread": [1.4, 1.1, 1.0]}}, {"equation": "HfCl₄ → its products* (Hf–Cl parted)", "note": "No barrier was found on the path to its product, so its rate is an upper limit.", "vibrations": "estimated", "log10_chance_that_a_colliding_molecule_reacts_before_it_leaves": {"r²SCAN+rVV10": [0.0, 0.0, 0.0], "rev-vdW-DF2": [0.0, 0.0, 0.0], "optB88-vdW": [0.0, 0.0, 0.0], "spread": [0.0, 0.0, 0.0]}, "log10_rate_per_site_per_second_if_it_were_the_only_reaction": {"r²SCAN+rVV10": [4.2, 4.1, 4.1], "rev-vdW-DF2": [4.2, 4.1, 4.1], "optB88-vdW": [4.2, 4.1, 4.1], "spread": [0.0, 0.0, 0.0]}}]}}, "run_times": ["annealing of the layer with the learned potential PET-MAD and D3(BJ), 2 runs (112 to 140 atoms): 322 to 438 s each on 16 vCPUs (AMD EPYC).", "search for the precursor's poses on the layer with the learned potential PET-MAD and D3(BJ), 2 runs (117 to 145 atoms): 572 to 778 s each on 16 vCPUs (AMD EPYC).", "search for the precursor's reaction in the layer with the learned potential PET-MAD and D3(BJ), 2 runs (117 to 145 atoms): 1,159 to 2,814 s each on 16 vCPUs (AMD EPYC, Intel Xeon).", "r²SCAN+rVV10 relaxation of a molecule in the DFT code, with the learned potential PET-MAD choosing the steps (5 atoms): 39 s on 8 vCPUs (AMD EPYC).", "r²SCAN+rVV10 single point of a molecule in the DFT code, with a search for lower electronic states (5 atoms): 42 s on 8 vCPUs (AMD EPYC).", "r²SCAN+rVV10 relaxation, with the learned potential PET-MAD choosing the steps, 10 runs (112 to 145 atoms): 96 to 967 s each on 16 vCPUs (AMD EPYC, Intel Xeon).", "anneals by molecular dynamics, and relaxations with a learned potential, and not DFT, 5 runs (117 to 145 atoms): 78 to 186 s each on one shared H100.", "r²SCAN+rVV10 single point, with a search for lower electronic states, 9 runs (112 to 145 atoms): 1,031 to 3,637 s each on 16 vCPUs (AMD EPYC, Intel Xeon).", "r²SCAN+rVV10 search for a saddle in the DFT code, with the learned potential PET-MAD choosing the steps, 4 runs (117 to 145 atoms): 298 to 627 s each on 16 vCPUs (AMD EPYC, Intel Xeon).", "rev-vdW-DF2 single point, with a search for lower electronic states, 9 runs (112 to 145 atoms): 616 to 1,876 s each on 16 vCPUs (AMD EPYC, Intel Xeon).", "optB88-vdW single point, with a search for lower electronic states, 9 runs (112 to 145 atoms): 453 to 1,815 s each on 16 vCPUs (AMD EPYC, Intel Xeon).", "rev-vdW-DF2 single point of a molecule in the DFT code, with a search for lower electronic states (5 atoms): 55 s on 8 vCPUs (Intel Xeon).", "optB88-vdW single point of a molecule in the DFT code, with a search for lower electronic states (5 atoms): 61 s on 8 vCPUs (Intel Xeon)."]}